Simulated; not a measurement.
{"material": "amorphous SiO₂/largely crystalline HfO₂ with an oxide layer of 75% La and 25% Lu", "family": "dipole layers between amorphous silica and largely crystalline hafnia", "design": {"dopant": "Lu", "codopant": "La", "share": 75}, "added_cations_1e14_per_cm2": {"La": 5.44, "Lu": 1.81}, "method": "Learned potentials made this structure. NEP89 quenched the two films, and PET-MAD relaxed them, and then, with every mass set to 25 u, melted the middle of the stack at 5000 K, held it at 3200 K for 4.5 ps, cooled it to 1400 K in 9 ps and then to 100 K, and relaxed it. r²SCAN at 500 eV (PAW, Γ point, dipole correction) then relaxed it for up to 12 steps, towards 0.12 eV/Å. Atoms tagged 0 stayed where the potentials put them, and those tagged 2 moved as one body. The undoped stacks' and crystalline oxides' values were calculated beforehand in the DFT code, with the same PAW files. A threshold shift is the vacuum step of a blank, which is the same stack with a layer of HfO₂, less this stack's.", "check_against_measurements": "This method missed its check: for six elements, differences between mean shifts were 0.32 V off, where 0.25 was allowed and predicting no change gives 0.44. That supports a large change's direction, and not its size. The other quantities are unchecked. No measured shift was compared for Lu.", "limits": "There is no silicon channel, gate metal or fixed charge, and the layer was put at the interface by hand. The potentials have no explicit long-range electrostatics. PET-MAD's energies favour large dipoles more than r²SCAN's do, so it probably exaggerates differences between layers. The slab's free faces can set its gap. The melt's height is fixed by an assumed volume for each oxide, which the added thickness mostly repeats.", "note": "This is one small glass. Its step scatters from glass to glass by 0.6 to 1.2 V, depending on the layer, so only the mean of many is a prediction. A state's shares are as the DFT code divides it among the atoms, and another division would give other shares.", "zero_of_the_shifts": "The blank only adds HfO₂ to HfO₂, which should shift nothing, yet its vacuum step lies 0.26 ± 0.05 V from that of the stack with no layer, for an unknown cause. So the zero of these shifts is unsure by about that much, and those from the blank were mostly more negative than the measured ones.", "threshold_shift_of_all_cells_V": {"mean": -0.518, "standard_error": 0.065, "cells": 128, "mean_from_the_stack_with_no_layer": -0.254}, "r2SCAN": {"vacuum_step_hafnia_less_silica_eV": -2.122, "slab_gap_eV": 3.641, "highest_filled_state_shares": {"Si": 0.02, "O": 0.95, "Hf": 0.01, "La": 0.02, "Lu": 0.0}, "lowest_empty_state_shares": {"Si": 0.0, "O": 0.39, "Hf": 0.61, "La": 0.0, "Lu": 0.0}, "threshold_shift_V": -0.28, "largest_force_left_eV_per_angstrom": 0.111, "dopants": {"La": {"effective_coordination_number": 4.87, "oxygen_bond_angstrom": 2.394, "share_of_its_oxygens_on_Si": 0.65, "share_of_its_oxygens_on_Hf": 0.39}, "Lu": {"effective_coordination_number": 4.77, "oxygen_bond_angstrom": 2.196, "share_of_its_oxygens_on_Si": 0.56, "share_of_its_oxygens_on_Hf": 0.44}}, "Si_O_Si_bridges": 40, "oxygens_on_one_Si": 16, "O_O_bonds": 0}, "structure_from_the_learned_potentials": {"cell_angstrom": [10.5, 10.5, 29.0], "elements": "Si O O O O O Si Si Si O O Si O O O O Si O Si O O Si Si O O O Si O O Si O O Si Si O Si O Si O O Si Si Si O O O O O Si O O O O O O O O O Si O O O Si O Si O Si O O O Si O Hf Hf Hf O O O O O O O O O O O O Hf Hf Hf O O Hf Hf Hf O Hf Hf O Hf Hf O O O O O Hf O O O Hf Hf O Hf O O O Hf O Hf O O O O O O O O Hf O O O O O O Hf Hf Hf O Hf O O O O La Lu O O O La La La La O O O La O Lu O O O O O", "tags": "11100010111010010101100000010100011110001100100101010010101101101001010122221122211221111112112221212121112211112111221221111222221221212221112211111111111111111111", "positions_angstrom": [[9.479, 5.733, 11.04], [8.916, 5.116, 9.673], [5.303, 0.366, 10.071], [1.648, 9.165, 5.438], [3.771, 7.743, 5.06], [7.476, 1.032, 5.701], [4.396, 8.815, 13.4], [8.667, 5.42, 8.114], [10.42, 8.234, 16.604], [6.929, 3.471, 11.791], [4.218, 7.533, 12.339], [5.131, 8.196, 5.847], [9.293, 9.84, 11.906], [7.151, 5.95, 7.994], [3.136, 3.356, 7.003], [9.193, 2.019, 11.671], [9.757, 3.975, 6.092], [0.781, 8.432, 15.247], [4.71, 3.02, 6.975], [3.177, 9.456, 14.211], [1.87, 4.332, 9.159], [0.182, 9.459, 6.054], [2.316, 7.725, 5.756], [6.136, 0.165, 7.723], [9.752, 8.157, 5.716], [8.655, 4.036, 7.28], [6.038, 0.501, 6.163], [0.745, 0.742, 12.863], [9.465, 2.635, 5.286], [1.935, 4.492, 10.78], [4.958, 1.707, 6.037], [1.26, 6.576, 5.337], [10.224, 6.617, 5.902], [6.012, 10.216, 11.401], [5.64, 8.285, 14.24], [5.96, 1.328, 8.927], [10.003, 2.871, 16.128], [5.891, 5.716, 7.005], [1.317, 1.88, 8.305], [0.708, 3.971, 6.809], [7.595, 2.15, 11.221], [3.042, 7.187, 11.239], [0.189, 0.71, 8.463], [9.818, 6.382, 7.473], [8.161, 1.304, 15.174], [0.458, 9.828, 7.63], [9.933, 0.17, 5.338], [7.333, 1.887, 9.619], [9.016, 1.282, 6.054], [2.2, 3.15, 11.565], [6.062, 6.858, 5.831], [0.092, 0.5, 10.058], [9.345, 1.273, 7.675], [4.539, 5.926, 7.897], [3.529, 7.678, 9.736], [2.402, 7.455, 7.366], [9.196, 7.361, 11.018], [9.585, 5.311, 5.163], [10.194, 0.656, 11.646], [0.55, 5.314, 11.183], [4.741, 8.423, 7.418], [6.928, 8.85, 11.337], [8.436, 8.497, 11.955], [5.104, 2.772, 8.52], [6.594, 1.31, 15.571], [5.697, 9.625, 5.34], [1.774, 3.389, 7.874], [3.126, 5.556, 11.118], [5.662, 4.224, 6.405], [8.454, 7.905, 13.461], [3.788, 7.325, 8.173], [6.945, 0.877, 12.002], [4.313, 4.574, 23.5], [7.813, 9.826, 23.518], [6.063, 1.909, 22.404], [7.813, 0.794, 22.126], [2.491, 7.451, 20.214], [1.242, 0.281, 16.977], [6.065, 8.532, 23.888], [4.314, 3.321, 21.915], [7.817, 8.576, 21.933], [7.773, 7.673, 18.339], [1.2, 2.633, 18.093], [6.061, 5.721, 23.933], [6.06, 0.475, 23.94], [7.116, 4.668, 14.57], [6.015, 2.443, 20.132], [2.677, 6.033, 18.469], [4.21, 8.87, 19.732], [6.057, 6.42, 18.466], [5.998, 7.496, 20.285], [4.313, 0.793, 22.118], [9.341, 6.115, 18.571], [0.77, 3.617, 19.795], [4.312, 9.828, 23.515], [0.813, 0.795, 22.119], [0.813, 4.575, 23.506], [8.019, 3.188, 19.777], [4.315, 8.573, 21.932], [5.872, 1.056, 18.262], [7.812, 4.574, 23.504], [4.482, 4.323, 13.671], [2.563, 0.478, 23.936], [0.576, 4.753, 14.562], [6.222, 10.03, 19.682], [7.548, 4.958, 18.623], [2.565, 7.164, 22.413], [9.56, 3.282, 23.879], [9.708, 2.19, 20.321], [2.811, 5.013, 16.723], [4.134, 3.407, 19.846], [0.724, 8.783, 19.849], [9.566, 8.534, 23.889], [7.868, 8.933, 19.887], [7.937, 1.64, 18.496], [9.348, 9.458, 16.641], [7.814, 6.049, 22.12], [9.562, 1.912, 22.408], [4.186, 10.298, 18.256], [9.564, 7.165, 22.414], [2.565, 5.722, 23.933], [2.301, 9.999, 19.819], [9.585, 9.892, 19.543], [9.589, 7.346, 20.229], [2.524, 2.13, 20.273], [2.564, 3.282, 23.871], [0.808, 3.322, 21.922], [9.564, 0.477, 23.94], [2.563, 1.911, 22.402], [7.812, 3.322, 21.918], [4.108, 2.277, 18.181], [9.563, 5.722, 23.934], [0.815, 6.047, 22.119], [4.662, 4.978, 18.716], [0.813, 8.572, 21.932], [1.339, 3.675, 16.064], [0.813, 9.829, 23.514], [6.064, 7.164, 22.412], [6.062, 3.28, 23.873], [2.478, 0.966, 18.398], [6.06, 6.432, 16.528], [9.514, 4.618, 19.983], [4.314, 6.047, 22.115], [2.563, 8.534, 23.886], [6.202, 5.489, 12.717], [1.54, 0.011, 14.796], [4.747, 10.061, 12.375], [2.311, 2.232, 15.089], [8.86, 5.272, 12.443], [8.944, 3.415, 14.081], [5.14, 4.279, 15.868], [3.693, 2.261, 13.091], [7.331, 8.24, 15.686], [2.529, 4.7, 19.998], [6.403, 10.471, 16.556], [9.532, 6.842, 16.529], [0.346, 6.808, 13.563], [0.7, 5.284, 18.314], [9.527, 1.062, 17.146], [1.688, 7.698, 11.9], [0.818, 7.953, 17.985], [5.487, 1.658, 14.478], [4.196, 7.502, 18.294], [6.294, 2.455, 16.748]]}, "structure_after_r2SCAN": {"cell_angstrom": [10.5, 10.5, 29.0], "elements": "Si O O O O O Si Si Si O O Si O O O O Si O Si O O Si Si O O O Si O O Si O O Si Si O Si O Si O O Si Si Si O O O O O Si O O O O O O O O O Si O O O Si O Si O Si O O O Si O Hf Hf Hf O O O O O O O O O O O O Hf Hf Hf O O Hf Hf Hf O Hf Hf O Hf Hf O O O O O Hf O O O Hf Hf O Hf O O O Hf O Hf O O O O O O O O Hf O O O O O O Hf Hf Hf O Hf O O O O La Lu O O O La La La La O O O La O Lu O O O O O", "tags": "11100010111010010101100000010100011110001100100101010010101101101001010122221122211221111112112221212121112211112111221221111222221221212221112211111111111111111111", "positions_angstrom": [[9.357, 5.709, 11.003], [8.865, 5.031, 9.65], [5.209, 0.382, 10.0], [1.648, 9.165, 5.438], [3.771, 7.743, 5.06], [7.476, 1.032, 5.701], [4.187, 8.901, 13.315], [8.667, 5.42, 8.114], [10.168, 8.189, 16.477], [6.866, 3.36, 11.812], [4.016, 7.508, 12.4], [5.131, 8.196, 5.847], [9.177, 9.797, 11.788], [7.151, 5.95, 7.994], [3.136, 3.356, 7.003], [9.102, 1.947, 11.679], [9.757, 3.975, 6.092], [0.62, 8.357, 15.181], [4.71, 3.02, 6.975], [2.954, 9.572, 14.085], [1.843, 4.383, 9.123], [0.182, 9.459, 6.054], [2.316, 7.725, 5.756], [6.136, 0.165, 7.723], [9.752, 8.157, 5.716], [8.655, 4.036, 7.28], [6.038, 0.501, 6.163], [0.662, 0.677, 12.813], [9.465, 2.635, 5.286], [1.819, 4.5, 10.745], [4.958, 1.707, 6.037], [1.26, 6.576, 5.337], [10.224, 6.617, 5.902], [5.866, 10.164, 11.313], [5.476, 8.55, 14.15], [5.937, 1.324, 8.904], [9.696, 2.83, 16.037], [5.891, 5.716, 7.005], [1.317, 1.88, 8.305], [0.708, 3.971, 6.809], [7.518, 2.041, 11.22], [2.914, 7.192, 11.208], [0.189, 0.71, 8.463], [9.818, 6.382, 7.473], [7.843, 1.268, 15.043], [0.458, 9.828, 7.63], [9.933, 0.17, 5.338], [7.312, 1.837, 9.611], [9.016, 1.282, 6.054], [2.023, 3.117, 11.466], [6.062, 6.858, 5.831], [0.085, 0.49, 10.051], [9.345, 1.273, 7.675], [4.539, 5.926, 7.897], [3.524, 7.657, 9.743], [2.402, 7.455, 7.366], [9.058, 7.33, 10.925], [9.585, 5.311, 5.163], [10.102, 0.602, 11.605], [0.438, 5.314, 11.161], [4.741, 8.423, 7.418], [6.781, 8.79, 11.249], [8.298, 8.464, 11.865], [5.104, 2.772, 8.52], [6.256, 1.186, 15.376], [5.697, 9.625, 5.34], [1.774, 3.389, 7.874], [3.016, 5.553, 11.133], [5.662, 4.224, 6.405], [8.346, 7.91, 13.379], [3.788, 7.325, 8.173], [6.836, 0.766, 11.96], [3.912, 4.694, 23.337], [7.412, 9.947, 23.355], [5.662, 2.03, 22.24], [7.412, 0.915, 21.963], [2.098, 7.561, 20.084], [0.827, 0.346, 16.933], [5.663, 8.652, 23.724], [3.913, 3.441, 21.752], [7.416, 8.696, 21.77], [7.382, 7.719, 18.165], [0.962, 2.809, 17.958], [5.66, 5.842, 23.77], [5.658, 0.596, 23.776], [6.734, 4.768, 14.425], [5.62, 2.529, 19.992], [2.254, 6.128, 18.322], [3.815, 8.964, 19.57], [5.635, 6.505, 18.294], [5.615, 7.591, 20.129], [3.912, 0.914, 21.955], [8.91, 6.165, 18.468], [0.382, 3.733, 19.645], [3.911, 9.948, 23.352], [0.411, 0.915, 21.956], [0.412, 4.696, 23.342], [7.613, 3.269, 19.618], [3.914, 8.694, 21.768], [5.491, 1.126, 18.079], [7.41, 4.694, 23.34], [4.17, 4.143, 13.533], [2.162, 0.598, 23.773], [0.268, 4.706, 14.436], [5.828, 10.11, 19.521], [7.123, 5.014, 18.476], [2.163, 7.284, 22.249], [9.158, 3.402, 23.715], [9.321, 2.281, 20.149], [2.398, 5.075, 16.598], [3.744, 3.501, 19.676], [0.344, 8.892, 19.682], [9.165, 8.654, 23.726], [7.462, 8.998, 19.705], [7.522, 1.752, 18.318], [9.096, 9.404, 16.423], [7.412, 6.17, 21.957], [9.161, 2.033, 22.244], [3.788, 10.382, 18.09], [9.163, 7.285, 22.25], [2.164, 5.843, 23.77], [1.913, 10.105, 19.693], [9.176, 9.956, 19.303], [9.187, 7.455, 20.079], [2.138, 2.225, 20.129], [2.163, 3.403, 23.708], [0.407, 3.442, 21.758], [9.163, 0.598, 23.777], [2.162, 2.031, 22.238], [7.411, 3.442, 21.755], [3.757, 2.367, 18.025], [9.162, 5.843, 23.77], [0.413, 6.167, 21.956], [4.273, 5.06, 18.56], [0.412, 8.693, 21.768], [1.03, 3.627, 15.93], [0.412, 9.949, 23.351], [5.662, 7.285, 22.248], [5.661, 3.4, 23.709], [2.105, 1.073, 18.274], [5.63, 6.477, 16.376], [9.092, 4.705, 19.874], [3.913, 6.167, 21.951], [2.162, 8.655, 23.722], [5.799, 5.301, 12.494], [1.256, -0.033, 14.785], [4.501, 10.012, 12.148], [2.052, 2.164, 15.051], [8.705, 5.281, 12.389], [8.594, 3.48, 14.02], [4.745, 4.325, 15.732], [3.336, 2.004, 12.981], [7.116, 8.152, 15.524], [2.153, 4.801, 19.863], [6.164, 10.434, 16.492], [9.261, 6.815, 16.439], [0.185, 6.776, 13.448], [0.292, 5.395, 18.271], [9.058, 1.013, 16.961], [1.532, 7.72, 11.772], [0.57, 7.994, 17.861], [5.187, 1.336, 14.22], [3.793, 7.596, 18.151], [5.854, 2.398, 16.455]]}, "run_times": ["melt and quench of 2 cells with the learned potential PET-MAD, 64 runs (164 atoms): 2,238 to 6,788 s each on 4 vCPUs (AMD EPYC, Intel Xeon).", "r²SCAN relaxation, 128 runs (164 atoms): 142 to 1,430 s each on 16 vCPUs (AMD EPYC, Intel Xeon).", "HSE06 single point, 4 runs (164 atoms): 454 to 847 s each on 16 vCPUs (AMD EPYC, Intel Xeon)."]}